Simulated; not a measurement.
{"formula": "MnSiO3", "space_group": "Pbcn", "property": "Bader charges", "method": {"name": "r²SCAN+U (U = 1.7 eV on Mn), with Bader's analysis of the density", "program": "our DFT code", "known_error": "In our tests on over 100 crystals, our DFT code's and VASP's mean charges of an element differed by 0.01 e in the median, and by about 0.3 e at most, in perchlorates, where our DFT code's match a calculation with all the electrons."}, "notes": ["Sites are numbered by element in the order of the structure's list, and are given only where an element's atoms differ by 0.05 e or more.", "A Bader charge is not an oxidation state: in a salt it's usually smaller, and in an alloy it also counts how the atoms share the space.", "Our own script averages the atoms' charges, and gives any maximum of the density on a bond between two like atoms of a non-metal or metalloid to those atoms.", "The remaining notes are on the crystal's structure and ground state.", "In our tests on oxides of divalent Mn or Ni, the gap in r²SCAN with a U was mostly too narrow, by up to 1.8 eV.", "r²SCAN+U can choose the wrong magnetic order, or give one to a crystal that really has none."], "caution": "The crystal's structure or ground state is in some doubt; see the notes after the results.", "values": {"mean_charges_e": {"Mn": 1.57, "Si": 3.33, "O": -1.63}, "charges_of_unlike_sites_e": {"O1": -1.6, "O2": -1.59, "O3": -1.7}, "mean_basin_volumes_Å3": {"Mn": 10.6, "Si": 2.8, "O": 15.0}}, "structure": {"cell": {"a": 9.442, "b": 9.155, "c": 5.395}, "sites": [["Mn", "4c", 0, 0.1007, 0.25], ["Mn", "4c", 0, 0.7361, 0.25], ["Si", "8d", 0.2057, 0.4127, 0.0856], ["O", "8d", 0.123, 0.0914, 0.587], ["O", "8d", 0.1271, 0.258, 0.0656], ["O", "8d", 0.1504, 0.4969, 0.8308]], "relaxed_in": "r²SCAN+U (U = 1.7 eV on Mn)", "starting_structure": "a calculated one from the Alexandria database"}, "ground_state": {"method": "r²SCAN+U", "program": "our DFT code", "energy_above_hull_meV_per_atom": 6, "magnetic_order": "antiferromagnetic"}, "notes_on_the_results": {"notes": ["The remaining notes are on the crystal's structure and ground state.", "The crystal lies 6 meV per atom above another structure of this formula, a measured one (COD 1544673) in space group P-1."]}, "run_times": {"this_property": ["Our DFT code, r²SCAN+U single point with Bader charges (40 atoms, 90 k-points, spin-polarised): 93 s on 16 vCPUs (AMD EPYC)."]}}